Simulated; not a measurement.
{"formula": "SrMgCuGa2", "space_group": "Imm2", "property": "optical response and colour of a metal", "method": {"name": "r²SCAN", "program": "dft", "known_error": "In our tests on 21 metals, its reflectance near 633 nm missed the measured one by 4 percentage points in the median, but by 19 to 28 in copper, TiN and AuAl₂, and in an earlier test by 38 in VN."}, "notes": ["The spectrum is that of independent particles, without local fields or spin–orbit coupling. The free electrons' damping isn't calculated, but taken as 0.1 eV. The transitions between bands are smeared by 0.1 eV, and their lifetimes, which would smooth peaks and dips, are left out.", "A reflectance is a flat surface's at normal incidence, and the colour is that of its mirror reflection in daylight. They and ε are means over polarisations. The film is free-standing and has that mean ε, and the sunlight is AM1.5G. The sphere is far smaller than the wavelength, and a value for a range is a mean over photon energy. The dip is the lowest clear local minimum from 390 to 750 nm, and its place is only rough.", "r²SCAN puts the filled d bands of Cu too high, so any transitions from them begin too low, in a true metal by some tenths of an eV.", "The lowest plasmon is taken as the first energy at which ε₁ rises through zero with an ε₂ under 2, or under 5 if that zero is sharp. The strongest peak of energy loss can lie far higher. Over 8 eV ε₁ often grazes zero, so the plasmon can be many eV wide, and another zero could have counted. Its energy hasn't been tested against measurement."], "values": {"unscreened_plasma_energy_of_free_electrons_eV": 5.19, "least_unscreened_plasma_energy_over_polarisations_eV": 4.68, "polarisation_of_plasmon_and_onset": "along c", "lowest_plasmon_eV": 12.2, "interband_onset_eV": null, "reflectance_percent": {"450 nm": 56, "550 nm": 60, "633 nm": 55, "650 nm": 55}, "permittivity_at_633_nm": {"ε1": -0.87, "ε2": 17}, "dip_in_reflectance": {"wavelength_nm": 650, "reflectance_percent": 55}, "interband_ε2": {"0.5 eV": 44, "0.75 eV": 26, "1 eV": 18, "1.25 eV": 18, "1.5 eV": 21, "2 eV": 17, "3 eV": 12, "5 eV": 4.5}, "plasmonic_quality_−ε1/ε2_at_633_nm": 0.05, "colour_CIELAB": {"L*": 81, "a*": -4, "b*": 2, "C*": 4}, "sunlight_absorbed_by_an_opaque_piece_percent": 38, "daylight_through_a_10_nm_film_percent": 22, "width_of_hyperbolic_range_eV": 0.0, "absorption_of_a_small_sphere_in_water_um2_per_um3": {"400 to 700 nm": 17, "700 to 1350 nm": 6.1}, "mean_interband_ε2_from_800_to_2500_nm": 24}, "structure": {"cell": {"a": 4.324, "b": 4.382, "c": 11.047}, "sites": [["Sr", "2a", 0, 0, 0], ["Mg", "2b", 0, 0.5, 0.2478], ["Cu", "2a", 0, 0, 0.6161], ["Ga", "2a", 0, 0, 0.3932], ["Ga", "2b", 0, 0.5, 0.7443]], "relaxed_in": "r²SCAN", "starting_structure": "a calculated one from the Alexandria database"}, "ground_state": {"method": "r²SCAN", "program": "dft", "energy_above_hull_meV_per_atom": 78, "magnetic_order": "none"}, "notes_on_the_results": {"notes": ["The free electrons' plasma energy is 5.19 eV (4.7 along a, 5.1 along b and 5.8 along c). The plasmon is given for light polarised along c, where the crystal conducts best. With the transitions between bands, the lowest plasmon lies at 12.20 eV, where that polarisation's ε₁ rises through zero and ε₂, with the free electrons' part, is 0.40.", "Up to 8 eV, the mean ε₂ of the transitions between bands has a local peak of 23 at 2.2 eV. For light polarised along c, the ε₂ of the transitions between bands is already over 1 at 0.3 eV, the lowest energy that is looked at, so no onset is given. A clear window, in which it stays under 1 just above the plasmon, is looked for only where the plasmon lies under 5 eV.", "At 633 nm, by axis, ε is 8.9 + 20i along a, −0.37 + 16i along b and −11 + 16i along c. Depending on the polarisation, it reflects 49% along a, 51% along b and 67% along c, a contrast of 18 points.", "The absorption of a small sphere of it in water has no strong, clear peak between 0.5 and 5 eV, but rises to 118 μm² per μm³ by 5 eV. The sphere's plasmon needs ε₁ near −3.5 and a small ε₂.", "From 1.05 eV to 1.63 eV, ε₁ is negative for one polarisation and positive for another, and that is the widest of several such stretches. But to count as hyperbolic it has to be larger in size than ε₂ in both, and no such range is 0.05 eV wide. Within that stretch it comes nearest at 1.32 eV, where ε is 6.0 + 23i along a, −0.21 + 20i along b and −16 + 17i along c."]}, "run_times": {"this_property": ["r²SCAN single point with independent-particle optics (5 atoms, 576 k-points, 70 bands, k·p interpolation between the k-points): 72 s on 4 vCPUs (AMD EPYC)."]}}